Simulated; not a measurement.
{"subject": "A step of wet etching: the Si–Ge bond of SiH₂–Ge on an edge of a ten-atom cage cut from silicon and capped with H, as on a (100) face, with Si elsewhere, attacked in water by H₂O₂, as an oxidant, with 3 further water molecules", "context": "The cluster is a free molecule that stands for one site of SiGe, with no lattice to hold it. The etchant is met in peroxide baths. Clusters and etchants are crossed systematically, so this needn't be a workable etch, and one step's rate isn't a film's etch rate.", "cluster_smiles": "[SiH2]1[SiH]2[SiH2][SiH]3[SiH2][SiH]1[SiH2][GeH:2]([SiH2]2)[SiH2:1]3", "etchant_smiles": "[OH:3][OH:4]", "numbered_atoms": "1 is the centre, 2 leaves it, and 3 or an atom like it attacks, and parts from 4. Protons on N, O, S and halogens are free to move, so the names are of the starting forms.", "total_charge": 0, "method": {"search": "A learned potential (OrbMol-v2), with a correction for the solvent that we fitted to DFT, searched at random for the complexes, intermediates and saddles, with protons passing directly or by way of the other molecules. It kept only paths on which the named etchant breaks the named bond, though a water may bind the centre too, and which leave the cluster's other bonds whole. So an attack by another of the molecules, on another bond or on a capping group may be faster. Most of that search ran on a quicker network that we taught to copy the potential, which then refined the lowest. All structures are closed shells, so no path by way of radicals, or of the solid's own electrons and holes, was searched.", "structures_and_vibrations": "B3LYP-D4 in PySCF, in a C-PCM continuum of water with SMD's radii (but at least 2 Å for metals), then converged the lowest candidates, followed each saddle downhill to both its ends by relaxations in short steps, and gave the vibrations, by differences of its forces. Its basis is def2-SVP on H to F, and def2-TZVP on heavier atoms without the main groups' f functions, with diffuse functions on N, chalcogens and halogens. Every structure, vibration and energy here is from DFT or beyond. ", "energies": "Final energies are single points by PySCF, in the def2-TZVPD basis with density fitting, in SMD's continuum of water at 25 °C, with SMD18's radii for Br and I and at least 2 Å for each metal. Elements past Kr have def2's scalar-relativistic core potentials, and there is no other relativity, no spin–orbit coupling and no counterpoise correction. The second continuum is C-PCM, with 1.2 times the van der Waals radii (1.32 Å for H, and at least 2.4 Å for metals) and no surface tensions. The values in a vacuum are on the same structures. There most ions with two or more negative charges don't bind their last electrons, which only the basis holds in.", "charges_and_bond_orders": "Charges, Wiberg's bond orders (both in intrinsic atomic orbitals) and frontier levels are ωB97M-V's in SMD. Atoms are numbered by their lines in that point's own structure, and angles are in degrees.", "free_energies": "A free energy adds to each method's energy the zero-point and thermal terms of a rigid rotor and harmonic oscillator, with Grimme's free-rotor entropy for soft modes, at 1 mol/L. Each state is the lowest arrangement that was found for it, with no symmetry number or entropy of conformers, so values are for one bond. Changes of conformer and of hydrogen bonds, the moves of protons away from an intermediate's centre or within the reactants' and products' complexes, and a metal's uptake of water are all taken to be fast.", "barriers_and_rates": "The barrier is the largest rise in free energy along the path, from the separate reactants, their complex, or any intermediate that is reached before that rise's top. B3LYP-D4, with estimated thermal terms, judges which minima off the path are so reached. But where such a minimum seemed deep enough to raise the barrier, and its way in lay within about 30 kJ/mol of that top, ωB97M-V at 25 °C settles it for all methods. Every method's barrier is along the path that is lowest by ωB97M-V, which needn't be its own lowest. Rates are Eyring's, with no tunnelling or recrossing. The continuum is that of pure water at 25 °C at every temperature, which is a rough stand-in for a hot or concentrated bath, and its own entropy is counted in the energy. Bringing molecules together costs a gas's entropy here, so a barrier from the separate reactants probably grows too fast with temperature, by roughly 15 kJ/mol in 100 K, and these rates give no reliable activation energy."}, "known_errors": "These calculations missed their check against measurements, in every method. On 31 measured rates of molecules in water, ωB97M-V's barriers are 13 kJ/mol (17%) off on average, which is over a hundredfold in rate. It orders 49 of 53 clearly different pairs of molecules' rates rightly, but its differences are about as far off as the measured ones are large. Against 19 etch rates of Si, Ge and their compounds, each taken as one site's barrier, it's 27 kJ/mol (30%) off, and orders only 16 of 21 clear pairs rightly, so it doesn't predict selectivities. Its 22 activation energies are 30 kJ/mol (51%) too low on average. No molecule tested an oxidation, fluoride's attack on Si, or any bond of Si or Ge but Si–O, and nothing tested HfO₂, ZrO₂, a low-k film or any III–V compound but AlN. For bonds of Ge, ωB97M-V rightly makes SiGe slower than Si in TMAH, but with a barrier 40 kJ/mol (46%) too high. That of Ge in H₂O₂ is 57 (83%) too high, which wrongly makes it slower than Si there, though it really etches far faster. In our oxidations by peroxides, ωB97M-V is on average 14 kJ/mol (about 12% of the barrier) above CCSD(T) at 100 highest saddles whose O–O is over 1.7 Å, by up to 49, but on average level with it at 292 shorter ones. So a barrier with a long O–O is probably too high, and its choice between two mechanisms with unlike O–O lengths is unreliable. The products' complex is the lowest oxidised form that was found, which may lie further steps beyond the last saddle. In our own tests, three new searches in place of the one, with an earlier and less thorough way of following them up, moved 102 barriers by 4 kJ/mol (6%) on average, 13 of them by over 10, and by at most 26. Converging and vibrating the structures again in a triple-zeta basis on every atom moved 21 smaller cases' barriers by 1.2 kJ/mol (1.4%) on average, and by at most 4. The forces leave out the grid's response. Adding it, on a finer grid, moved 34 structures' free energies by 0.3 kJ/mol on average (0.4% of a typical barrier), and by at most 3.", "separate_reactants": {"about": "The zero of every level is the cluster alone at 1 mol/L, and the etchant together with its waters at 1 mol/L, each in the continuum.", "cluster": {"centre": "Si10", "centre's_charge": 0.28, "centre's_neighbours": [{"atoms": "Si10–Ge8", "group": "GeH(Si)(Si), which leaves", "length_ang": 2.395, "bond_order": 0.99, "charge": -0.1}, {"atoms": "Si10–Si4", "group": "SiH(Si)(Si)", "length_ang": 2.346, "bond_order": 0.99, "charge": 0.03, "angle_from_the_leaving_atom": 109}, {"atoms": "Si10–H25", "group": "H", "length_ang": 1.489, "bond_order": 0.96, "charge": -0.11, "angle_from_the_leaving_atom": 110}, {"atoms": "Si10–H26", "group": "H", "length_ang": 1.489, "bond_order": 0.96, "charge": -0.11, "angle_from_the_leaving_atom": 110}], "highest_filled_eV": -9.39, "lowest_empty_eV": 0.417}, "etchant_with_its_waters": {"molecules": "H₂O₂ + 3 H₂O", "highest_filled_eV": -10.452}}, "mechanism": "oxidation in several steps", "lowest_path_found": [{"point": "the reactants' complex", "molecules": "GeSi₉H₁₆ + H₂O₂ + 3 H₂O", "free_energy_at_25_C_kJ_per_mol": {"ωB97M-V": 27.0, "PBE0-D3(BJ)": 25.0, "r²SCAN-D4": 27.5, "LC-ωPBE-D3(BJ)": 25.4, "ωB97M-V in C-PCM": 38.4}, "energy_without_thermal_terms_by_ωB97M-V_kJ_per_mol": -24.3, "centre": "Si10", "centre's_charge": 0.28, "centre's_neighbours": [{"atoms": "Si10–Ge8", "group": "GeH(Si)(Si), which leaves", "length_ang": 2.395, "bond_order": 0.99, "charge": -0.1}, {"atoms": "Si10–Si4", "group": "SiH(Si)(Si)", "length_ang": 2.345, "bond_order": 0.99, "charge": 0.03, "angle_from_the_leaving_atom": 109}, {"atoms": "Si10–H30", "group": "H", "length_ang": 1.484, "bond_order": 0.96, "charge": -0.11, "angle_from_the_leaving_atom": 111}, {"atoms": "Si10–H31", "group": "H", "length_ang": 1.489, "bond_order": 0.96, "charge": -0.1, "angle_from_the_leaving_atom": 109}]}, {"point": "saddle 1", "what": "Between the two ends of its descents, Si10–O11 forms, H36 moves from O15 to O14 and H39 moves from O11 to O15.", "unstable_mode_per_cm": "498i", "that_mode_mostly_changes": ["O15–H36", "O14–H36"], "free_energy_at_25_C_kJ_per_mol": {"ωB97M-V": 96.4, "PBE0-D3(BJ)": 88.9, "r²SCAN-D4": 77.7, "LC-ωPBE-D3(BJ)": 102.9, "ωB97M-V in C-PCM": 104.0}, "energy_without_thermal_terms_by_ωB97M-V_kJ_per_mol": 47.3, "note": "By ωB97M-V, with the thermal terms, it lies under a neighbouring minimum, and so is no barrier from that side.", "centre": "Si10", "centre's_charge": 0.53, "centre's_neighbours": [{"atoms": "Si10–Ge8", "group": "GeH(Si)(Si), which leaves", "length_ang": 2.543, "bond_order": 0.73, "charge": -0.23}, {"atoms": "Si10–Si4", "group": "SiH(Si)(Si)", "length_ang": 2.352, "bond_order": 0.95, "charge": 0.01, "angle_from_the_leaving_atom": 97}, {"atoms": "Si10–O11", "group": "O(O)", "length_ang": 1.949, "bond_order": 0.34, "charge": -0.49, "hydrogen_bonds_accepted": 2, "angle_from_the_leaving_atom": 169}, {"atoms": "Si10–H30", "group": "H", "length_ang": 1.495, "bond_order": 0.88, "charge": -0.16, "angle_from_the_leaving_atom": 89}, {"atoms": "Si10–H31", "group": "H", "length_ang": 1.491, "bond_order": 0.91, "charge": -0.15, "angle_from_the_leaving_atom": 92}], "other_changing_bonds": [{"atoms": "O11–H39", "length_ang": 1.568, "bond_order": 0.17}, {"atoms": "O14–H36", "length_ang": 1.178, "bond_order": 0.45}, {"atoms": "O15–H36", "length_ang": 1.246, "bond_order": 0.39}, {"atoms": "O15–H39", "length_ang": 1.022, "bond_order": 0.67}]}, {"point": "intermediate 1", "what": "an adduct", "molecules": "GeSi₉H₁₇O₂⁻ + H₃O⁺ + 2 H₂O", "free_energy_at_25_C_kJ_per_mol": {"ωB97M-V": 100.9, "PBE0-D3(BJ)": 94.6, "r²SCAN-D4": 83.8, "LC-ωPBE-D3(BJ)": 109.1, "ωB97M-V in C-PCM": 109.3}, "energy_without_thermal_terms_by_ωB97M-V_kJ_per_mol": 45.4, "centre": "Si10", "centre's_charge": 0.55, "centre's_neighbours": [{"atoms": "Si10–Ge8", "group": "GeH(Si)(Si), which leaves", "length_ang": 2.555, "bond_order": 0.71, "charge": -0.23}, {"atoms": "Si10–Si4", "group": "SiH(Si)(Si)", "length_ang": 2.352, "bond_order": 0.95, "charge": 0.0, "angle_from_the_leaving_atom": 96}, {"atoms": "Si10–O11", "group": "O(O)", "length_ang": 1.926, "bond_order": 0.36, "charge": -0.5, "hydrogen_bonds_accepted": 2, "angle_from_the_leaving_atom": 169}, {"atoms": "Si10–H30", "group": "H", "length_ang": 1.496, "bond_order": 0.88, "charge": -0.16, "angle_from_the_leaving_atom": 89}, {"atoms": "Si10–H31", "group": "H", "length_ang": 1.491, "bond_order": 0.91, "charge": -0.16, "angle_from_the_leaving_atom": 91}]}, {"point": "saddle 2", "what": "Between the two ends of its descents, Ge8–O11 forms, Si10–Ge8 breaks, O11–O12 breaks, H34 moves from O15 to O14 and H37 moves from O14 to O12.", "unstable_mode_per_cm": "383i", "that_mode_mostly_changes": ["O15–H34", "O14–H34"], "free_energy_at_25_C_kJ_per_mol": {"ωB97M-V": 116.5, "PBE0-D3(BJ)": 103.0, "r²SCAN-D4": 84.0, "LC-ωPBE-D3(BJ)": 130.1, "ωB97M-V in C-PCM": 126.3}, "energy_without_thermal_terms_by_ωB97M-V_kJ_per_mol": 65.7, "centre": "Si10", "centre's_charge": 0.62, "centre's_neighbours": [{"atoms": "Si10–Ge8", "group": "GeH(Si)(Si), which leaves", "length_ang": 2.56, "bond_order": 0.64, "charge": -0.21}, {"atoms": "Si10–Si4", "group": "SiH(Si)(Si)", "length_ang": 2.368, "bond_order": 0.93, "charge": -0.01, "angle_from_the_leaving_atom": 99}, {"atoms": "Si10–O11", "group": "O(O)", "length_ang": 1.785, "bond_order": 0.54, "charge": -0.53, "hydrogen_bonds_accepted": 1, "angle_from_the_leaving_atom": 77}, {"atoms": "Si10–H30", "group": "H", "length_ang": 1.547, "bond_order": 0.74, "charge": -0.25, "angle_from_the_leaving_atom": 163}, {"atoms": "Si10–H31", "group": "H", "length_ang": 1.507, "bond_order": 0.87, "charge": -0.18, "angle_from_the_leaving_atom": 90}], "other_changing_bonds": [{"atoms": "Ge8–O11", "length_ang": 2.759, "bond_order": 0.09}, {"atoms": "O11–O12", "length_ang": 1.506, "bond_order": 0.93}, {"atoms": "O12–H37", "length_ang": 1.6, "bond_order": 0.15}, {"atoms": "O14–H34", "length_ang": 1.174, "bond_order": 0.45}, {"atoms": "O15–H34", "length_ang": 1.246, "bond_order": 0.39}], "other_imaginary_modes_counted_as_real_per_cm": ["24i"]}, {"point": "the products' complex", "molecules": "GeSi₉H₁₆O + 4 H₂O", "free_energy_at_25_C_kJ_per_mol": {"ωB97M-V": -375.4, "PBE0-D3(BJ)": -358.8, "r²SCAN-D4": -368.6, "LC-ωPBE-D3(BJ)": -368.6, "ωB97M-V in C-PCM": -368.9}, "energy_without_thermal_terms_by_ωB97M-V_kJ_per_mol": -432.3, "centre": "Si10", "centre's_charge": 0.87, "centre's_neighbours": [{"atoms": "Si10–Ge8", "group": "GeH(O)(Si)(Si), which leaves", "length_ang": 3.251, "bond_order": 0, "charge": 0.49}, {"atoms": "Si10–Si4", "group": "SiH(Si)(Si)", "length_ang": 2.353, "bond_order": 0.94, "charge": -0.03}, {"atoms": "Si10–O11", "group": "O(Ge)", "length_ang": 1.649, "bond_order": 0.76, "charge": -0.95, "hydrogen_bonds_accepted": 1}, {"atoms": "Si10–H30", "group": "H", "length_ang": 1.486, "bond_order": 0.92, "charge": -0.14}, {"atoms": "Si10–H31", "group": "H", "length_ang": 1.49, "bond_order": 0.9, "charge": -0.17}]}], "barrier": {"at_25_C_kJ_per_mol": {"ωB97M-V": 116.5, "PBE0-D3(BJ)": 103.0, "r²SCAN-D4": 84.0, "LC-ωPBE-D3(BJ)": 130.1, "ωB97M-V in C-PCM": 126.3}, "range_over_the_methods_kJ_per_mol": 46.1, "that_range_as_percent_of_ωB97M-V's_barrier": 40, "by_ωB97M-V_it_runs": "from the separate reactants to saddle 2", "its_parts_by_ωB97M-V_kJ_per_mol": {"energy_in_a_vacuum": 43.7, "the_continuum": 22.0, "zero_point_energy": -6.3, "thermal_enthalpy": -2.4, "minus_T_times_entropy": 59.5}, "the_same_rise_by_the_structures'_B3LYP-D4_kJ_per_mol": 124.8}, "rates": [{"celsius": 25, "barrier_by_ωB97M-V_kJ_per_mol": 116.5, "log10_of_the_rate_per_second_with_1_mol_per_L_of_etchant": {"ωB97M-V": -7.6, "PBE0-D3(BJ)": -5.3, "r²SCAN-D4": -1.9, "LC-ωPBE-D3(BJ)": -10.0, "ωB97M-V in C-PCM": -9.3}, "log10_of_the_dilute_rate_constant_from_the_separate_reactants_by_ωB97M-V_L_per_mol_s": -7.6}, {"celsius": 80, "barrier_by_ωB97M-V_kJ_per_mol": 128.2, "log10_of_the_rate_per_second_with_1_mol_per_L_of_etchant": {"ωB97M-V": -6.1, "PBE0-D3(BJ)": -4.1, "r²SCAN-D4": -1.3, "LC-ωPBE-D3(BJ)": -8.1, "ωB97M-V in C-PCM": -7.5}}], "net_reaction": {"about": "That bond's reaction with the neutral reagent, between separate molecules in the continuum with no explicit water, each at 1 mol/L but for water, which is pure. The path's own products may differ from these, as by taking up water. Against eight measured equilibria, ωB97M-V's net reactions are 28 kJ/mol (109%) too favourable for the four in which HF replaces a borate's OH, and 6 (47%) off on average for the rest.", "smiles": "OO + [SiH2]1[SiH]2[SiH2][SiH]3[SiH2][SiH]1[SiH2][GeH]([SiH2]2)[SiH2]3 >> O + [O]1[SiH2][SiH]2[SiH2][SiH]3[SiH2][SiH]([SiH2]2)[SiH2][GeH]1[SiH2]3", "free_energy_at_25_C_kJ_per_mol": {"ωB97M-V": -394.4, "PBE0-D3(BJ)": -373.7, "r²SCAN-D4": -386.4, "LC-ωPBE-D3(BJ)": -385.9, "ωB97M-V in C-PCM": -393.1}, "energy_without_thermal_terms_by_ωB97M-V_kJ_per_mol": -408.2}, "other_saddles_or_held_points": {"about": "These are the structures' own B3LYP-D4 energies, with no thermal terms, above the reactants' complex. None is on the paths above.", "list": [{"between": ["the reactants' complex", "the products' complex"], "is_a_saddle": true, "energy_kJ_per_mol": 95.2, "changing_bonds_ang": ["Ge–Si 2.57", "Ge–O 2.55", "O–O 1.67", "O–H 1.56", "O–H 1.56", "O–H 1.02", "O–H 1.03"]}]}, "starts_in_the_search": 8346, "series": ["MH₂–M′ in a ten-atom cage, as on a (100) face, in which what changes is the elements", "SiH₂–Ge on an edge of a ten-atom cage cut from silicon and capped with H, as on a (100) face, with Si elsewhere with each etchant"], "structures_ang": {"the separate cluster": ["Si -2.567 -0.672 -0.520", "Si -1.834 0.407 1.433", "Si -0.253 -0.946 2.520", "Si 1.576 -1.367 1.109", "Si 0.819 -2.434 -0.840", "Si -0.755 -1.093 -1.952", "Si 0.247 0.939 -2.561", "Ge 1.016 2.061 -0.590", "Si -0.846 2.457 0.862", "Si 2.602 0.664 0.536", "H -3.572 0.178 -1.217", "H -3.229 -1.958 -0.161", "H -2.997 0.637 2.340", "H -0.886 -2.236 2.913", "H 0.215 -0.272 3.763", "H 2.552 -2.250 1.812", "H 0.198 -3.741 -0.484", "H 1.972 -2.709 -1.743", "H -1.241 -1.806 -3.170", "H -0.735 1.797 -3.280", "H 1.393 0.687 -3.479", "H 1.679 3.405 -0.975", "H -0.386 3.161 2.092", "H -1.841 3.330 0.180", "H 3.097 1.349 1.763", "H 3.772 0.412 -0.350"], "the reactants' complex": ["Si 3.809 -1.872 -1.089", "Si 2.092 -2.434 -2.590", "Si 0.465 -3.670 -1.434", "Si -0.427 -2.397 0.326", "Si 1.280 -1.765 1.808", "Si 2.962 -0.578 0.678", "Si 2.047 1.397 -0.195", "Ge 0.244 0.840 -1.671", "Si 1.131 -0.479 -3.466", "Si -1.422 -0.457 -0.541", "O -4.657 3.058 1.254", "O -4.057 2.705 -0.011", "O -0.947 1.973 2.654", "O -1.559 3.590 0.468", "O -3.599 1.165 2.860", "H 4.874 -1.109 -1.798", "H 4.424 -3.118 -0.550", "H 2.653 -3.263 -3.697", "H 1.079 -4.916 -0.895", "H -0.628 -4.068 -2.365", "H -1.445 -3.205 1.060", "H 0.703 -0.894 2.873", "H 1.859 -2.967 2.469", "H 4.065 -0.252 1.630", "H 1.565 2.272 0.907", "H 3.086 2.147 -0.953", "H -0.388 2.137 -2.233", "H 2.158 0.302 -4.210", "H 0.045 -0.833 -4.421", "H -2.039 0.324 0.559", "H -2.496 -0.822 -1.506", "H -4.326 2.336 1.860", "H -3.124 3.046 0.092", "H -0.324 1.242 2.515", "H -0.597 2.456 3.420", "H -1.243 3.012 1.200", "H -0.962 3.413 -0.275", "H -3.661 0.292 2.443", "H -2.641 1.392 2.824"], "saddle 1": ["Si -2.713 -3.355 1.509", "Si -3.793 -1.378 0.849", "Si -2.987 -0.749 -1.262", "Si -0.656 -0.465 -1.304", "Si 0.368 -2.422 -0.502", "Si -0.393 -3.018 1.635", "Si 0.059 -1.239 3.092", "Ge -0.895 0.752 2.143", "Si -3.257 0.358 2.327", "Si 0.117 1.401 -0.099", "O 1.165 2.041 -1.612", "O 0.377 2.484 -2.743", "O 3.053 0.257 -2.439", "O 4.858 1.998 -1.832", "O 3.167 3.647 -1.319", "H -3.232 -3.791 2.838", "H -3.018 -4.447 0.541", "H -5.264 -1.625 0.766", "H -3.656 0.514 -1.691", "H -3.348 -1.791 -2.268", "H -0.275 -0.375 -2.747", "H 0.102 -3.540 -1.455", "H 1.848 -2.220 -0.480", "H 0.265 -4.289 2.064", "H -0.450 -1.579 4.455", "H 1.542 -1.111 3.221", "H -0.610 1.849 3.229", "H -3.707 0.003 3.707", "H -4.041 1.565 1.929", "H 1.477 1.360 0.521", "H -0.675 2.664 -0.153", "H 4.250 1.207 -2.059", "H 0.036 3.347 -2.446", "H 2.292 0.842 -2.181", "H 2.989 -0.517 -1.857", "H 4.091 2.841 -1.536", "H 5.376 1.746 -1.048", "H 3.213 3.960 -0.400", "H 2.324 3.075 -1.392"], "intermediate 1": ["Si -2.714 -3.367 1.514", "Si -3.800 -1.395 0.847", "Si -2.990 -0.765 -1.262", "Si -0.659 -0.473 -1.298", "Si 0.372 -2.421 -0.483", "Si -0.396 -3.018 1.651", "Si 0.039 -1.233 3.107", "Ge -0.913 0.751 2.139", "Si -3.274 0.345 2.324", "Si 0.114 1.403 -0.108", "O 1.159 2.038 -1.596", "O 0.367 2.469 -2.731", "O 3.038 0.333 -2.454", "O 4.853 1.953 -1.902", "O 3.203 3.722 -1.273", "H -3.238 -3.804 2.840", "H -3.009 -4.462 0.545", "H -5.270 -1.648 0.759", "H -3.661 0.497 -1.692", "H -3.346 -1.806 -2.270", "H -0.276 -0.394 -2.741", "H 0.119 -3.544 -1.433", "H 1.850 -2.210 -0.453", "H 0.265 -4.286 2.084", "H -0.476 -1.574 4.468", "H 1.521 -1.102 3.245", "H -0.638 1.850 3.227", "H -3.728 -0.011 3.702", "H -4.065 1.546 1.922", "H 1.465 1.353 0.532", "H -0.686 2.661 -0.150", "H 4.158 1.182 -2.127", "H 0.083 3.363 -2.466", "H 2.269 0.906 -2.169", "H 3.006 -0.452 -1.884", "H 4.239 2.753 -1.580", "H 5.395 1.664 -1.146", "H 3.250 4.017 -0.350", "H 2.376 3.160 -1.339"], "saddle 2": ["Si -3.477 -1.985 0.727", "Si -2.292 -0.999 -1.044", "Si -0.262 -2.135 -1.352", "Si 1.046 -2.172 0.599", "Si -0.241 -3.160 2.297", "Si -2.194 -1.926 2.692", "Si -1.584 0.280 3.194", "Ge -0.303 1.222 1.388", "Si -1.815 1.224 -0.477", "Si 1.912 -0.047 1.183", "O 2.069 1.260 -0.023", "O 3.342 1.265 -0.828", "O 1.263 3.724 -0.984", "O 2.274 0.739 -3.142", "O 1.027 2.792 -3.417", "H -4.761 -1.255 0.929", "H -3.822 -3.398 0.396", "H -3.107 -1.090 -2.293", "H 0.491 -1.473 -2.461", "H -0.528 -3.530 -1.808", "H 2.180 -3.109 0.320", "H 0.564 -3.247 3.549", "H -0.605 -4.557 1.918", "H -2.970 -2.547 3.807", "H -0.786 0.266 4.456", "H -2.816 1.073 3.483", "H -0.160 2.728 1.790", "H -1.211 1.897 -1.660", "H -3.099 1.932 -0.194", "H 3.388 -0.400 0.885", "H 2.085 -0.010 2.679", "H 1.492 2.885 -0.520", "H 3.845 0.549 -0.370", "H 1.658 1.724 -3.308", "H 0.433 4.018 -0.577", "H 1.656 -0.007 -3.035", "H 2.750 0.853 -2.256", "H 1.072 3.233 -2.506", "H 1.486 3.382 -4.039"], "the products' complex": ["Si 3.067 -2.220 -0.501", "Si 3.608 -0.120 -1.401", "Si 4.025 1.318 0.406", "Si 2.075 1.624 1.671", "Si 1.219 -0.431 2.427", "Si 1.091 -2.086 0.761", "Si -0.664 -1.668 -0.733", "Ge -0.299 0.444 -1.808", "Si 1.887 0.662 -2.797", "Si 0.485 2.747 0.350", "O -0.489 1.682 -0.450", "O -3.130 1.673 0.374", "O -3.260 -0.259 2.370", "O -4.349 0.006 -1.403", "O -4.738 -1.822 0.627", "H 4.195 -2.673 0.359", "H 2.884 -3.224 -1.586", "H 4.844 -0.239 -2.228", "H 4.501 2.641 -0.086", "H 5.107 0.720 1.236", "H 2.394 2.474 2.857", "H 2.099 -0.942 3.516", "H -0.139 -0.226 3.006", "H 0.842 -3.397 1.430", "H -0.681 -2.712 -1.794", "H -1.979 -1.660 -0.048", "H -1.420 0.848 -2.789", "H 1.839 -0.176 -4.027", "H 2.118 2.076 -3.199", "H -0.398 3.582 1.205", "H 1.179 3.638 -0.622", "H -2.190 1.711 0.089", "H -3.132 1.048 1.136", "H -2.372 -0.633 2.480", "H -3.748 -0.908 1.805", "H -3.683 -0.254 -2.058", "H -3.885 0.662 -0.818", "H -4.294 -2.656 0.412", "H -4.610 -1.252 -0.171"]}, "run_times": ["search by a learned potential (OrbMol-v2) plus a model of solvation (39 atoms): 1,180 s on 32 vCPUs (AMD EPYC).", "convergence of saddles, with the descents to their ends, by B3LYP-D4 in C-PCM water, in PySCF, 3 runs (39 atoms): 1,732 to 2,606 s each on 32 vCPUs (AMD EPYC, Intel Xeon).", "relaxation of the lowest candidates by B3LYP-D4 in C-PCM water, in PySCF, 4 runs (39 atoms): 148 to 3,095 s each on 32 vCPUs (AMD EPYC, Intel Xeon).", "vibrations by B3LYP-D4 in C-PCM water, in PySCF, 12 runs (26 to 39 atoms): 973 to 2,328 s each on 32 vCPUs (AMD EPYC, Intel Xeon).", "def2-TZVPD single points in PySCF, in four functionals in SMD water, and in ωB97M-V also in C-PCM and a vacuum, 6 runs (39 atoms): 838 to 1,482 s each on 16 vCPUs (AMD EPYC, Intel Xeon).", "search by a learned potential (OrbMol-v2) plus a model of solvation, 3 runs (13 to 27 atoms): 35 to 121 s each on 16 vCPUs (AMD EPYC).", "relaxation of the lowest candidates by B3LYP-D4 in C-PCM water, in PySCF, 2 runs (26 to 27 atoms): 82 to 93 s each on 16 vCPUs (AMD EPYC).", "relaxation of the lowest candidates by B3LYP-D4 in C-PCM water, in PySCF, 3 runs (3 to 13 atoms): 17 to 130 s each on 4 vCPUs (AMD EPYC).", "vibrations by B3LYP-D4 in C-PCM water, in PySCF, 3 runs (3 to 13 atoms): 7 to 184 s each on 4 vCPUs (AMD EPYC, Intel Xeon).", "search by a learned potential (OrbMol-v2) plus a model of solvation, 2 runs (3 to 4 atoms): 10 to 60 s each on 4 vCPUs (AMD EPYC).", "def2-TZVPD single points in PySCF, in four functionals in SMD water, and in ωB97M-V also in C-PCM and a vacuum, 2 runs (26 to 27 atoms): 538 to 585 s each on 8 vCPUs (AMD EPYC).", "def2-TZVPD single points in PySCF, in four functionals in SMD water, and in ωB97M-V also in C-PCM and a vacuum, 3 runs (3 to 13 atoms): 18 to 108 s each on 4 vCPUs (AMD EPYC, Intel Xeon)."]}